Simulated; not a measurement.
{"material": "amorphous SiO₂/largely crystalline HfO₂ with an oxide layer of 50% B and 50% Dy", "family": "dipole layers between amorphous silica and largely crystalline hafnia", "design": {"dopant": "B", "codopant": "Dy", "share": 50}, "added_cations_1e14_per_cm2": {"B": 3.63, "Dy": 3.63}, "method": "Learned potentials made this structure. NEP89 quenched the two films, and PET-MAD relaxed them, and then, with every mass set to 25 u, melted the middle of the stack at 5000 K, held it at 3200 K for 4.5 ps, cooled it to 1400 K in 9 ps and then to 100 K, and relaxed it. r²SCAN in our DFT code at 500 eV (PAW, Γ point, dipole correction) then relaxed it for up to 12 steps, towards 0.12 eV/Å. Atoms tagged 0 stayed where the potentials put them, and those tagged 2 moved as one body. The undoped stacks' and crystalline oxides' values were calculated beforehand in our DFT code, with the same PAW files. A threshold shift is the vacuum step of a blank, which is the same stack with a layer of HfO₂, less this stack's. The learned potential is poor for open 4f shells, so it melted Y in place of Dy, and only the DFT relaxation tells the two apart. There Dy is trivalent, with its 4f electrons held in the core, so their levels are left out of the gap.", "check_against_measurements": "This method missed its check: for six elements, differences between mean shifts were 0.32 V off, where 0.25 was allowed and predicting no change gives 0.44. That supports a large change's direction, and not its size. The other quantities are unchecked. No measured shift was compared for B. Measured with Dy alone, in other stacks: about −0.25 V from a 1 nm cap, of which an unknown share reached the interface (Van Elshocht et al., Journal of Vacuum Science and Technology B 27, 209, 2009).", "limits": "There is no silicon channel, gate metal or fixed charge, and the layer was put at the interface by hand. The potentials have no explicit long-range electrostatics. PET-MAD's energies favour large dipoles more than r²SCAN's do, so it probably exaggerates differences between layers. The slab's free faces can set its gap. The melt's height is fixed by an assumed volume for each oxide, which the added thickness mostly repeats.", "note": "This is one small glass. Its step scatters from glass to glass by 0.6 to 1.2 V, depending on the layer, so only the mean of many is a prediction. A state's shares are as our DFT code divides it among the atoms, and another division would give other shares.", "caution": "Some of these results are doubtful; see the notes after them.", "zero_of_the_shifts": "The blank only adds HfO₂ to HfO₂, which should shift nothing, yet its vacuum step lies 0.26 ± 0.05 V from that of the stack with no layer, for an unknown cause. So the zero of these shifts is unsure by about that much, and those from the blank were mostly more negative than the measured ones.", "threshold_shift_of_all_cells_V": {"mean": -0.361, "standard_error": 0.077, "cells": 128, "mean_from_the_stack_with_no_layer": -0.097}, "r2SCAN": {"vacuum_step_hafnia_less_silica_eV": 0.475, "slab_gap_eV": 3.294, "highest_filled_state_shares": {"O": 0.96, "Si": 0.0, "Hf": 0.04, "Dy": 0.0, "B": 0.0}, "lowest_empty_state_shares": {"O": 0.73, "Si": 0.25, "Hf": 0.0, "Dy": 0.01, "B": 0.0}, "threshold_shift_V": -1.223, "largest_force_left_eV_per_angstrom": 0.069, "dopants": {"B": {"effective_coordination_number": 2.97, "oxygen_bond_angstrom": 1.381, "share_of_its_oxygens_on_Si": 0.0, "share_of_its_oxygens_on_Hf": 0.5}, "Dy": {"effective_coordination_number": 5.13, "oxygen_bond_angstrom": 2.26, "share_of_its_oxygens_on_Si": 0.0, "share_of_its_oxygens_on_Hf": 0.78}}, "Si_O_Si_bridges": 48, "oxygens_on_one_Si": 0, "O_O_bonds": 0}, "structure_from_the_learned_potentials": {"cell_angstrom": [10.5, 10.5, 29.0], "elements": "O Si Si O Si Si O O O O O O O O Si Si O Si O O Si O Si O O O O O O O O O Si Si Si Si O Si O O O O O O O O O Si Si Si O O Si O Si Si Si O O Si O Si O O O O O O O O Si O O O O Hf O Hf Hf O O Hf O O Hf O O O O O O O O O Hf O O O O Hf Hf O Hf Hf Hf O O Hf O Hf O O Hf Hf Hf O Hf O Hf Hf O Hf O O O O O O O O O O O O Hf O O Hf O O Hf Hf O O Dy O O B O B O Dy O O O O O O B Dy O O B Dy", "tags": "00111101010010011110101010000111100000111001111110000100010111100000100121211221211121122222111212121221122221222221121211111112212111122221121211111111111111111111", "positions_angstrom": [[3.792, 8.636, 7.73], [7.759, 6.128, 5.997], [9.804, 1.112, 9.477], [5.525, 9.44, 12.343], [0.063, 8.685, 9.006], [2.099, 9.489, 11.126], [2.529, 9.743, 5.801], [4.047, 5.248, 9.93], [0.84, 8.974, 7.604], [9.674, 7.342, 9.079], [9.82, 1.981, 8.133], [0.315, 0.647, 6.113], [1.093, 8.598, 10.258], [5.934, 2.507, 5.707], [5.158, 8.145, 8.472], [5.853, 0.474, 11.932], [8.073, 3.458, 11.911], [3.193, 1.145, 9.149], [4.501, 1.372, 12.4], [5.305, 6.587, 8.089], [0.818, 1.415, 12.015], [7.894, 6.068, 7.608], [4.836, 5.298, 11.348], [7.062, 10.428, 5.661], [6.519, 3.066, 9.746], [6.581, 5.103, 5.549], [7.075, 1.338, 7.859], [5.059, 8.904, 5.424], [7.426, 7.683, 5.588], [5.059, 8.305, 10.065], [3.116, 8.594, 11.974], [6.045, 0.58, 10.342], [7.452, 4.134, 10.562], [0.003, 4.905, 6.136], [1.467, 10.311, 6.886], [2.9, 5.617, 5.93], [6.392, 8.9, 7.729], [5.436, 4.038, 6.014], [4.216, 4.003, 12.135], [4.732, 6.705, 12.144], [8.572, 1.439, 10.458], [0.161, 3.307, 5.983], [8.515, 2.015, 5.81], [6.422, 5.244, 11.08], [1.349, 10.395, 12.27], [0.604, 1.522, 10.396], [3.225, 2.435, 10.183], [8.429, 1.888, 12.015], [6.094, 1.628, 9.095], [7.073, 1.446, 6.24], [10.377, 5.223, 7.735], [4.625, 1.343, 8.438], [3.629, 8.592, 6.094], [8.663, 4.867, 9.766], [6.535, 8.962, 6.09], [9.963, 1.967, 6.513], [4.356, 5.309, 8.354], [2.066, 2.358, 12.506], [9.2, 5.596, 5.415], [3.52, 2.589, 11.772], [3.036, 10.397, 10.169], [4.663, 8.24, 11.637], [9.676, 10.026, 9.222], [1.372, 5.433, 5.462], [4.016, 4.548, 5.343], [2.956, 5.472, 7.556], [5.168, 4.098, 7.63], [2.117, 0.875, 7.96], [9.891, 1.711, 12.738], [3.246, 7.139, 5.522], [9.157, 5.873, 8.588], [7.192, 1.052, 12.654], [4.301, 7.407, 23.657], [2.178, 2.006, 15.572], [0.804, 10.221, 23.612], [7.344, 7.876, 18.256], [4.132, 8.727, 19.997], [0.803, 3.601, 22.122], [4.304, 8.853, 22.135], [7.355, 3.344, 15.717], [6.055, 5.016, 21.64], [2.418, 4.43, 19.329], [6.434, 9.777, 18.028], [8.33, 7.714, 16.512], [4.302, 3.6, 22.124], [6.277, 2.483, 18.418], [0.912, 8.898, 20.093], [6.055, 10.266, 21.65], [0.802, 4.967, 23.597], [7.8, 10.22, 23.611], [7.805, 4.968, 23.597], [2.553, 5.015, 21.641], [8.427, 1.043, 19.388], [9.167, 8.617, 14.546], [2.636, 1.04, 19.782], [7.8, 2.163, 23.653], [2.782, 7.834, 17.509], [7.8, 7.408, 23.656], [4.532, 9.006, 15.264], [6.052, 6.263, 23.227], [9.581, 5.845, 19.609], [4.301, 2.161, 23.655], [0.803, 8.855, 22.137], [1.124, 0.916, 17.09], [5.627, 2.889, 16.524], [2.553, 2.486, 21.84], [9.553, 7.74, 21.845], [7.803, 8.854, 22.136], [9.551, 10.267, 21.655], [6.064, 4.387, 19.344], [6.052, 7.74, 21.844], [2.552, 10.267, 21.652], [9.552, 6.262, 23.227], [9.551, 1.019, 23.236], [2.552, 6.262, 23.227], [6.765, 8.31, 14.802], [9.599, 2.649, 19.097], [0.803, 2.163, 23.652], [9.734, 9.811, 19.406], [6.052, 1.016, 23.234], [7.212, 6.149, 19.199], [2.536, 7.678, 19.473], [10.084, 2.291, 17.135], [2.395, 10.34, 18.251], [0.584, 3.692, 20.069], [3.822, 3.777, 15.595], [4.538, 0.774, 19.446], [9.552, 2.488, 21.841], [4.307, 10.219, 23.609], [3.761, 6.053, 19.126], [4.304, 4.966, 23.597], [7.948, 3.711, 20.047], [1.056, 6.179, 19.647], [10.19, 9.924, 17.444], [3.695, 6.018, 16.942], [9.553, 5.015, 21.639], [6.051, 2.487, 21.841], [7.801, 3.602, 22.122], [2.553, 7.741, 21.845], [4.274, 3.669, 20.072], [6.498, 0.498, 19.575], [2.552, 1.018, 23.235], [7.755, 9.143, 20.005], [0.803, 7.407, 23.656], [4.315, 9.622, 17.542], [2.375, 2.494, 18.49], [2.468, 6.351, 15.278], [1.383, 5.542, 15.309], [1.435, 4.142, 15.077], [2.538, 3.338, 15.459], [0.103, 5.994, 15.532], [0.229, 8.267, 16.008], [0.453, 1.048, 19.444], [5.336, 4.73, 17.472], [9.434, 4.604, 18.098], [2.176, 4.922, 17.468], [5.563, 7.57, 16.815], [9.366, 7.673, 18.814], [5.635, 8.269, 15.578], [3.398, 0.316, 14.626], [4.744, 1.065, 16.134], [1.646, 10.027, 15.623], [8.089, 8.22, 15.231], [9.408, 4.057, 16.021]]}, "structure_after_r2SCAN": {"cell_angstrom": [10.5, 10.5, 29.0], "elements": "O Si Si O Si Si O O O O O O O O Si Si O Si O O Si O Si O O O O O O O O O Si Si Si Si O Si O O O O O O O O O Si Si Si O O Si O Si Si Si O O Si O Si O O O O O O O O Si O O O O Hf O Hf Hf O O Hf O O Hf O O O O O O O O O Hf O O O O Hf Hf O Hf Hf Hf O O Hf O Hf O O Hf Hf Hf O Hf O Hf Hf O Hf O O O O O O O O O O O O Hf O O Hf O O Hf Hf O O Dy O O B O B O Dy O O O O O O B Dy O O B Dy", "tags": "00111101010010011110101010000111100000111001111110000100010111100000100121211221211121122222111212121221122221222221121211111112212111122221121211111111111111111111", "positions_angstrom": [[3.792, 8.636, 7.73], [7.759, 6.128, 5.997], [9.782, 1.095, 9.472], [5.507, 9.43, 12.335], [0.041, 8.692, 8.999], [2.098, 9.502, 11.093], [2.529, 9.743, 5.801], [4.039, 5.237, 9.918], [0.84, 8.974, 7.604], [9.668, 7.342, 9.061], [9.82, 1.981, 8.133], [0.315, 0.647, 6.113], [1.074, 8.617, 10.247], [5.934, 2.507, 5.707], [5.158, 8.145, 8.472], [5.826, 0.459, 11.903], [8.061, 3.44, 11.903], [3.192, 1.152, 9.147], [4.476, 1.344, 12.287], [5.305, 6.587, 8.089], [0.807, 1.42, 12.016], [7.894, 6.068, 7.608], [4.828, 5.274, 11.34], [7.062, 10.428, 5.661], [6.512, 3.056, 9.749], [6.581, 5.103, 5.549], [7.075, 1.338, 7.859], [5.059, 8.904, 5.424], [7.426, 7.683, 5.588], [5.047, 8.288, 10.064], [3.112, 8.616, 11.972], [6.063, 0.53, 10.308], [7.447, 4.133, 10.564], [0.003, 4.905, 6.136], [1.467, 10.311, 6.886], [2.9, 5.617, 5.93], [6.392, 8.9, 7.729], [5.436, 4.038, 6.014], [4.231, 3.977, 12.108], [4.679, 6.677, 12.12], [8.552, 1.443, 10.434], [0.161, 3.307, 5.983], [8.515, 2.015, 5.81], [6.412, 5.249, 11.048], [1.39, 10.405, 12.265], [0.586, 1.442, 10.39], [3.205, 2.442, 10.15], [8.4, 1.863, 11.998], [6.094, 1.615, 9.104], [7.073, 1.446, 6.24], [10.377, 5.223, 7.735], [4.625, 1.343, 8.438], [3.629, 8.592, 6.094], [8.657, 4.858, 9.751], [6.535, 8.962, 6.09], [9.963, 1.967, 6.513], [4.356, 5.309, 8.354], [2.023, 2.407, 12.404], [9.2, 5.596, 5.415], [3.506, 2.58, 11.755], [3.048, 10.373, 10.129], [4.671, 8.213, 11.648], [9.632, 10.018, 9.17], [1.372, 5.433, 5.462], [4.016, 4.548, 5.343], [2.956, 5.472, 7.556], [5.168, 4.098, 7.63], [2.117, 0.875, 7.96], [9.86, 1.672, 12.726], [3.246, 7.139, 5.522], [9.157, 5.873, 8.588], [7.177, 1.007, 12.613], [4.076, 6.612, 23.249], [1.885, 1.201, 15.172], [0.578, 9.426, 23.204], [7.13, 7.081, 17.84], [3.902, 7.953, 19.576], [0.578, 2.807, 21.714], [4.078, 8.058, 21.727], [7.11, 2.581, 15.3], [5.83, 4.222, 21.232], [2.189, 3.635, 18.937], [6.211, 8.972, 17.631], [8.1, 6.958, 16.072], [4.077, 2.806, 21.716], [6.057, 1.714, 18.002], [0.686, 8.125, 19.68], [5.829, 9.472, 21.242], [0.577, 4.172, 23.189], [7.575, 9.426, 23.203], [7.58, 4.173, 23.189], [2.328, 4.22, 21.233], [8.181, 0.254, 18.996], [8.936, 7.836, 14.1], [2.415, 0.225, 19.382], [7.575, 1.368, 23.245], [2.551, 7.055, 17.108], [7.575, 6.613, 23.247], [4.296, 8.2, 14.846], [5.826, 5.468, 22.819], [9.361, 5.052, 19.218], [4.075, 1.366, 23.247], [0.578, 8.06, 21.729], [0.848, 0.116, 16.714], [5.39, 2.106, 16.129], [2.328, 1.692, 21.432], [9.328, 6.945, 21.437], [7.577, 8.059, 21.728], [9.326, 9.472, 21.247], [5.833, 3.601, 18.936], [5.826, 6.945, 21.436], [2.326, 9.473, 21.244], [9.326, 5.467, 22.819], [9.326, 0.225, 22.828], [2.327, 5.468, 22.819], [6.527, 7.528, 14.364], [9.354, 1.862, 18.703], [0.577, 1.368, 23.244], [9.494, 9.018, 19.014], [5.826, 0.221, 22.826], [6.971, 5.364, 18.776], [2.305, 6.89, 19.07], [9.827, 1.507, 16.74], [2.164, 9.56, 17.832], [0.338, 2.91, 19.658], [3.55, 2.953, 15.171], [4.316, -0.005, 19.005], [9.326, 1.693, 21.433], [4.081, 9.424, 23.201], [3.534, 5.274, 18.727], [4.078, 4.172, 23.189], [7.729, 2.94, 19.637], [0.825, 5.393, 19.256], [9.914, 9.15, 17.044], [3.459, 5.248, 16.551], [9.328, 4.22, 21.231], [5.825, 1.693, 21.433], [7.576, 2.807, 21.714], [2.328, 6.946, 21.437], [4.053, 2.886, 19.665], [6.266, -0.317, 19.181], [2.327, 0.223, 22.827], [7.524, 8.33, 19.6], [0.577, 6.612, 23.248], [4.095, 8.837, 17.15], [2.141, 1.71, 18.122], [2.222, 5.544, 14.872], [1.121, 4.759, 14.95], [1.137, 3.348, 14.795], [2.258, 2.535, 15.098], [-0.156, 5.231, 15.144], [-0.059, 7.476, 15.651], [0.216, 0.258, 19.003], [5.084, 3.943, 17.058], [9.202, 3.827, 17.696], [1.955, 4.148, 17.081], [5.349, 6.777, 16.392], [9.149, 6.88, 18.376], [5.406, 7.477, 15.166], [3.11, -0.502, 14.292], [4.495, 0.271, 15.769], [1.383, 9.199, 15.245], [7.857, 7.45, 14.789], [9.187, 3.283, 15.647]]}, "notes_on_the_results": {"known_limit": "Where our DFT code holds a lanthanide's 4f shell in the core, it uses pslibrary's PAW files with an added f projector. That projector was set by agreement with VASP, so a repeat in VASP isn't wholly independent. "}, "run_times": ["melt and quench of 2 cells with the learned potential PET-MAD, 64 runs (164 atoms): 2,063 to 5,415 s each on 4 vCPUs (AMD EPYC, Intel Xeon).", "r²SCAN relaxation in our DFT code, 128 runs (164 atoms): 121 to 945 s each on 16 vCPUs (AMD EPYC, Intel Xeon).", "HSE06 single point in our DFT code, 4 runs (164 atoms): 488 to 1,310 s each on 16 vCPUs (AMD EPYC, Intel Xeon)."]}